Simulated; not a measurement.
{"formula": "BaY2CuO5", "space_group": "Pnma", "property": "band gap", "method": {"name": "HSE06, without phonons or spin–orbit coupling", "program": "dft", "known_error": "In our tests on nine magnetic oxides of copper, HSE06's gap was always wider than the measured one, by 1.4 eV on average."}, "notes": ["Whether the gap is direct is judged in the zone of the magnetic cell, which is twice as large as the crystal's primitive cell and folds its bands.", "Excitations within a partly filled d shell can absorb light far below this gap.", "The remaining notes are on the crystal's structure and ground state.", "r²SCAN can choose the wrong magnetic order, or give one to a crystal that really has none."], "structure": {"cell": {"a": 12.16, "b": 5.661, "c": 7.154}, "sites": [["Ba", "4c", 0.095, 0.25, 0.0687], ["Y", "4c", 0.2123, 0.25, 0.6146], ["Y", "4c", 0.4258, 0.25, 0.8962], ["Cu", "4c", 0.3394, 0.25, 0.2834], ["O", "4c", 0.3999, 0.25, 0.5816], ["O", "8d", 0.0677, 0.5073, 0.6646], ["O", "8d", 0.228, 0.005, 0.3549]], "relaxed_in": "r²SCAN", "starting_structure": "a measured one from the Crystallography Open Database"}, "values": {"band_gap_eV": 3.78, "gap_type": "direct", "least_direct_gap_eV": 3.78, "sizes_of_the_largest_moments_within_atomic_spheres_μB": {"Cu": 0.71}}, "measured": ["Measured: ordered moment 0.55 μB (orthorhombic Pnma, for Cu, neutron diffraction)."], "ground_state": {"method": "r²SCAN", "program": "dft", "energy_above_hull_meV_per_atom": 0, "band_gap_eV": 1.61, "magnetic_order": "antiferromagnetic"}, "run_times": {"this_property": ["HSE06 single point with band energies (72 atoms, 4 k-points, bands at 2 k-points, spin-polarised): 1.9 min on 32 vCPUs (AMD EPYC)."]}}